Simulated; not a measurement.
{"material": "amorphous B₅₈Si₄₂ at 2.351 g/cm³", "family": "covalent amorphous films", "design": {"base": "B", "second": "Si", "second_percent": 42, "third": null, "third_percent": 0, "fourth": null, "fourth_percent": 0, "packing": 99}, "nominal_atomic_percent": {"B": 58.0, "Si": 42.0}, "method": "Learned potentials (NEPs) cooled 6 melts of about 100 atoms (starting temperature 2300 to 2500 K) at 5 to 21 K/ps, at the design's density. Of several coolings of each, the amorphous one of lowest energy was annealed by the learned potential PET-MAD. The amorphous ones were 6 from NEP89. r²SCAN+rVV10 then relaxed each glass's atoms at 0 K. Springs hindered gas molecules from forming while it was hot, and where there is Si they also hinder any O from bonding to C or H. The density is an input. So fast a quench leaves far more dangling bonds than a real film has, and the composition may really crystallise or unmix. VASP then calculated the cells in r²SCAN+rVV10 at one k-point, without spin. A cell counts as relaxed if no force is over 0.15 eV/Å. A learned potential proposes how the ions follow a strain or a field, and directions in which it slides are pinned. That can leave one cell's modulus a fifth too high. The moduli are Voigt's averages, an upper bound. Neighbours are counted within 0.4 Å of the sum of their covalent radii but not across four-membered rings, and their means are over the atoms other than hydrogen. The mean bond length averages each kind of bond's median, and leaves out bonds to hydrogen. The formation energy is from the elements' crystals and molecules, whose runs had their own cutoff and k-meshes, with no correction. The electrons' responses are plain r²SCAN's. The spectrum is of independent electrons on a finer mesh, with the empty bands raised by HSE06's shift. The index is at 633 nm, from ε∞ in a finite field, with that spectrum's dispersion. A defect's absorption can pull a cell's index below √ε∞.", "check_against_measurements": {"summary": "Against measurements on deposited films, at their measured densities, this method's mean error, and its root-mean-square error in a change, were: Young's modulus 15% high and 31% (9 cases, and 4 with no value); index 31% high and 76% (10 cases, and 7 with no value); dielectric constant κ 4% low and 23% (13 cases, and 1 with no value). Over amorphous materials of all sorts, they were 1% high and 2% for 50 bond lengths, and 1% high and 13% for 53 coordination numbers. The index did no better than predicting no change. No formation energy or thermal conductivity was compared.", "properties": {"Young's modulus": {"bar": "missed, with an error in a change of 31%, against a bar of 22% and 143% for predicting no change", "least_change_taken_as_resolved": "37%"}, "dielectric constant κ": {"bar": "missed, with an error in a change of 23%, against a bar of 15% and 40% for predicting no change", "least_change_taken_as_resolved": "27%"}, "mean bond length": {"bar": "missed, with an error in a change of 2.7% among films, against a bar of 2% and 22% for predicting no change", "least_change_taken_as_resolved": "4%"}, "mean coordination number": {"bar": "missed, with an error in a change of 13% (15% among films), against a bar of 10% and 69% for predicting no change", "least_change_taken_as_resolved": "17%"}}, "failed": {"refractive index": "an error in a change of 76%, against a bar of 3.5% and 18% for predicting no change"}}, "density_g_per_cm3": {"mean": 2.351, "standard_error": 0.0, "cells": 6}, "youngs_modulus_gpa": {"mean": 179.838, "standard_error": 4.198, "cells": 5}, "mean_coordination": {"mean": 5.047, "standard_error": 0.028, "cells": 6}, "mean_bond_length_angstrom": {"mean": 2.003, "standard_error": 0.003, "cells": 6}, "formation_energy_ev_per_atom": {"mean": 0.277, "standard_error": 0.008, "cells": 6}, "pressure_gpa": {"mean": -3.547, "standard_error": 0.333, "cells": 6}, "reuss_lower_bound_on_youngs_modulus_gpa": 174.421, "neighbours": {"B": {"B": {"number": 3.971, "median_distance_angstrom": 1.791}, "Si": {"number": 1.58, "median_distance_angstrom": 2.076}}, "Si": {"B": {"number": 2.183, "median_distance_angstrom": 2.076}, "Si": {"number": 2.167, "median_distance_angstrom": 2.396}}}, "notes_on_the_results": {"remarks": ["Cell 1 gave no response to a field. Its gap in r²SCAN is under 0.25 eV, which is too narrow for a finite field.", "Cell 1 gave no elastic constants. The learned potential, which proposes the ions' moves, kept sliding into other minima.", "Cell 2 gave no response to a field. Its ε∞ was very uneven or far too large, as a level in the gap can make it, and is left out.", "Cell 3 gave no response to a field. Its Born charges missed their sum rule by over 0.1 e an atom, as a stalled run's can, and it is left out.", "Cell 4 gave no response to a field. Its gap in r²SCAN is under 0.25 eV, which is too narrow for a finite field.", "HSE06's highest filled and lowest empty levels at Γ, which may be a defect's, lie 0.44, 0.53, 0.61, 0.32 eV apart in the cells. It puts the six levels on each side of the gap 0.37 eV further apart, on average, than r²SCAN does."]}, "run_times": ["melt and quenches on learned NEPs in LAMMPS, and an anneal on PET-MAD-S 1.6, 6 runs (100 atoms): 4,937 to 6,107 s each on 4 vCPUs (AMD EPYC).", "r²SCAN+rVV10 relaxation in VASP, 6 runs (100 atoms): 216 to 1,546 s each on 16 vCPUs (AMD EPYC, Intel Xeon).", "r²SCAN response to a field in VASP, with no result, 2 runs: 35 to 40 s each on 16 vCPUs (AMD EPYC).", "r²SCAN+rVV10 elastic constants in VASP, with no result: 256 s on 16 vCPUs (AMD EPYC).", "HSE06 levels in VASP, 4 runs (100 atoms): 44 to 60 s each on 16 vCPUs (AMD EPYC, Intel Xeon).", "r²SCAN optical spectrum in VASP, 4 runs (100 atoms): 162 to 674 s each on 16 vCPUs (AMD EPYC, Intel Xeon).", "r²SCAN response to a field in VASP, 2 runs (100 atoms): 1,306 to 1,549 s each on 16 vCPUs (AMD EPYC).", "r²SCAN+rVV10 force constants in VASP (100 atoms): 462 s on 16 vCPUs (Intel Xeon).", "r²SCAN+rVV10 elastic constants in VASP, 5 runs (100 atoms): 404 to 1,153 s each on 16 vCPUs (AMD EPYC, Intel Xeon).", "a step, with no result: 4,400 s on 16 vCPUs (AMD EPYC)."]}